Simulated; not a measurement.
{"material": "amorphous La₀.₅Ta₀.₅O₁.₂₂N₀.₅₂ on 3C-SiC", "family": "amorphous insulators on silicon, germanium and other cubic channels", "design": {"channel": "3C-SiC", "host": "Ta", "guest": "La", "share": 0.5, "nitrogen": 0.3}, "what": "one periodic stack of amorphous La₀.₅Ta₀.₅O₁.₂₂N₀.₅₂ and 3C-SiC(001), with two interfaces", "formula": "La14Ta14C60N20O46Si70", "method": "A stack is periodic, with two abrupt interfaces on 3C-SiC(001), and has no native oxide, interlayer, hydrogen or fixed charge. Both of the channel's faces end in Si. The insulator has just enough extra anions to take the electrons of the faces' cut bonds. The insulator was melted and quenched between the faces by the learned potential PET-MAD, with every mass set to 25 u, under restraints that keep the channel whole, its back bonds free of anions, the anions apart and the film unpolarised. Then r²SCAN relaxed it for up to about eight steps at one k-point, with the channel's inner planes held, and lined up the two sides by the potentials at their atoms. The insulator's edges are medians over 6 cells of the glass alone, which PET-MAD quenched and r²SCAN relaxed. They are from PBE0 with 1/ε∞ of exact exchange, in one snapshot of PET-MAD's zero-point and 300 K vibrations. The channel's edges are HSE06's at r²SCAN's lattice, with the valence edge raised as spin–orbit coupling raises r²SCAN's. The code is our DFT code, but for the channel's lattice and spin–orbit shift and the glass's ε∞, which are VASP's.", "check_against_measurements": {"summary": "This method failed its check, against internal photoemission from one group on 12 channels and photoemission from seven groups on silicon. Between channels, a change in the insulator's conduction edge over the channel's valence edge was 0.68 eV off (root mean square), where 0.5 was allowed and predicting no change gives 0.70. A change of insulator was 0.69 eV off for electrons, against 0.64, and 0.87 for holes, against 0.92. Without silica, both were about twice as far off as predicting no change. Against internal photoemission, the conduction edges of insulators other than silica lay 0.5 eV too low on silicon, on average, and 0.5 eV too high on germanium. Barriers for holes were 0.7 eV too high on average, and Al₂O₃'s and HfO₂'s on silicon 0.9 to 2.3 eV too high. Nine of the alloy channels weren't compared, SiGe among them. The channel's gap, which the barrier for electrons subtracts, is unchecked, as are the density, the permittivity and the bonds.", "properties": {}}, "caveats": ["The potential feels no long-range field, and it sets where the ions near the interface end up, and so the interface's dipole. Melting eight pairs again in r²SCAN moved their mean barriers by up to 0.7 eV, and the standard errors leave that out.", "A stack has a gap if r²SCAN gives it over 0.3 eV at its one k-point. The others are averaged in, and the mean is unsound if they are the majority.", "By our own rule, a cell is partly crystallised if its cations' strongest Bragg peak is over half a perfect crystal's. Glassy ones have 0.15 to 0.4 of it, and some lie between.", "The hybrid's gaps of these glasses can miss those of real films by about 2 eV either way. Silica's is 9.9 eV against a measured 8.9 (Afanas'ev and Stesmans, 2000)."], "this_stack": {"electron_barrier_ev": 1.142, "hole_barrier_ev": 0.893, "r2scan_gap_at_one_k_point_ev": 1.781}, "mean_of_all_stacks": {"electron_barrier_ev": 1.089, "hole_barrier_ev": 0.935, "percent_with_a_gap": 100.0}, "partly_crystallised": false, "strongest_bragg_peak_of_the_cations": 0.327, "mean_atom_of_the_channel_faces": {"bonds_to_insulator_anions": 2.0, "bonds_to_insulator_cations": 0.0, "bonds_along_the_face": 0.0, "share_with_under_four_bonds": 0.0}, "largest_force_left_ev_angstrom": 0.058, "quench_ps": 13.8, "structure_from_learned_potential": {"lattice_angstrom": [[8.708, 4.354, 0.0], [-4.354, 8.708, 0.0], [0.0, 0.0, 29.75]], "sites_fractional": [["Si", 0.0053, 0.0008, 0.4378], ["Si", 0.306, 0.103, 0.438], ["Si", 0.1919, 0.4, 0.4405], ["Si", 0.4914, 0.5028, 0.4423], ["Si", 0.4339, 0.8057, 0.4386], ["Si", 0.727, 0.9094, 0.4368], ["Si", 0.6032, 0.2025, 0.4399], ["Si", 0.8926, 0.2994, 0.438], ["Si", 0.7751, 0.5963, 0.4375], ["Si", 0.0635, 0.6945, 0.4433], ["C", 0.2496, 0.2518, 0.4035], ["C", 0.3556, 0.9481, 0.4046], ["C", 0.4502, 0.651, 0.4027], ["C", 0.5458, 0.3528, 0.4048], ["C", 0.6543, 0.0536, 0.4023], ["C", 0.7511, 0.7519, 0.401], ["C", 0.8412, 0.4492, 0.4023], ["C", 0.9532, 0.1509, 0.402], ["C", 0.0501, 0.8469, 0.4035], ["C", 0.1422, 0.5532, 0.4057], ["Si", 0.1007, 0.2009, 0.3657], ["Si", 0.2017, 0.8964, 0.3669], ["Si", 0.296, 0.6024, 0.3673], ["Si", 0.3998, 0.3016, 0.3665], ["Si", 0.5046, 0.0011, 0.3658], ["Si", 0.6002, 0.7002, 0.365], ["Si", 0.695, 0.3989, 0.3659], ["Si", 0.8027, 0.1016, 0.3654], ["Si", 0.901, 0.7997, 0.365], ["Si", 0.9952, 0.5, 0.3665], ["C", 0.15, 0.05, 0.3293], ["C", 0.45, 0.15, 0.3293], ["C", 0.35, 0.45, 0.3293], ["C", 0.65, 0.55, 0.3293], ["C", 0.55, 0.85, 0.3293], ["C", 0.85, 0.95, 0.3293], ["C", 0.75, 0.25, 0.3293], ["C", 0.05, 0.35, 0.3293], ["C", 0.95, 0.65, 0.3293], ["C", 0.25, 0.75, 0.3293], ["Si", 0.0, 0.0, 0.2927], ["Si", 0.3, 0.1, 0.2927], ["Si", 0.2, 0.4, 0.2927], ["Si", 0.5, 0.5, 0.2927], ["Si", 0.4, 0.8, 0.2927], ["Si", 0.7, 0.9, 0.2927], ["Si", 0.6, 0.2, 0.2927], ["Si", 0.9, 0.3, 0.2927], ["Si", 0.8, 0.6, 0.2927], ["Si", 0.1, 0.7, 0.2927], ["C", 0.25, 0.25, 0.2561], ["C", 0.35, 0.95, 0.2561], ["C", 0.45, 0.65, 0.2561], ["C", 0.55, 0.35, 0.2561], ["C", 0.65, 0.05, 0.2561], ["C", 0.75, 0.75, 0.2561], ["C", 0.85, 0.45, 0.2561], ["C", 0.95, 0.15, 0.2561], ["C", 0.05, 0.85, 0.2561], ["C", 0.15, 0.55, 0.2561], ["Si", 0.1, 0.2, 0.2195], ["Si", 0.2, 0.9, 0.2195], ["Si", 0.3, 0.6, 0.2195], ["Si", 0.4, 0.3, 0.2195], ["Si", 0.5, 1.0, 0.2195], ["Si", 0.6, 0.7, 0.2195], ["Si", 0.7, 0.4, 0.2195], ["Si", 0.8, 0.1, 0.2195], ["Si", 0.9, 0.8, 0.2195], ["Si", 1.0, 0.5, 0.2195], ["C", 0.15, 0.05, 0.1829], ["C", 0.45, 0.15, 0.1829], ["C", 0.35, 0.45, 0.1829], ["C", 0.65, 0.55, 0.1829], ["C", 0.55, 0.85, 0.1829], ["C", 0.85, 0.95, 0.1829], ["C", 0.75, 0.25, 0.1829], ["C", 0.05, 0.35, 0.1829], ["C", 0.95, 0.65, 0.1829], ["C", 0.25, 0.75, 0.1829], ["Si", 0.0, 0.0, 0.1464], ["Si", 0.3, 0.1, 0.1464], ["Si", 0.2, 0.4, 0.1464], ["Si", 0.5, 0.5, 0.1464], ["Si", 0.4, 0.8, 0.1464], ["Si", 0.7, 0.9, 0.1464], ["Si", 0.6, 0.2, 0.1464], ["Si", 0.9, 0.3, 0.1464], ["Si", 0.8, 0.6, 0.1464], ["Si", 0.1, 0.7, 0.1464], ["C", 0.25, 0.25, 0.1098], ["C", 0.35, 0.95, 0.1098], ["C", 0.45, 0.65, 0.1098], ["C", 0.55, 0.35, 0.1098], ["C", 0.65, 0.05, 0.1098], ["C", 0.75, 0.75, 0.1098], ["C", 0.85, 0.45, 0.1098], ["C", 0.95, 0.15, 0.1098], ["C", 0.05, 0.85, 0.1098], ["C", 0.15, 0.55, 0.1098], ["Si", 0.1014, 0.1953, 0.0736], ["Si", 0.2009, 0.8976, 0.073], ["Si", 0.2997, 0.6009, 0.0725], ["Si", 0.3981, 0.303, 0.074], ["Si", 0.4989, 0.0013, 0.0736], ["Si", 0.6028, 0.7023, 0.0715], ["Si", 0.7011, 0.4012, 0.0741], ["Si", 0.8, 0.0988, 0.0744], ["Si", 0.8957, 0.7974, 0.0716], ["Si", 0.0009, 0.4957, 0.0727], ["C", 0.1492, 0.0454, 0.0371], ["C", 0.4466, 0.1533, 0.0388], ["C", 0.3504, 0.4515, 0.0359], ["C", 0.6529, 0.5481, 0.0345], ["C", 0.5504, 0.8551, 0.0339], ["C", 0.8452, 0.9519, 0.0355], ["C", 0.7514, 0.2498, 0.0387], ["C", 0.0516, 0.3414, 0.0362], ["C", 0.9462, 0.6433, 0.0346], ["C", 0.2516, 0.7496, 0.0351], ["Si", 0.0031, 0.985, 0.9999], ["Si", 0.2979, 0.099, 0.0017], ["Si", 0.2043, 0.3864, 0.9998], ["Si", 0.4975, 0.5079, 0.9992], ["Si", 0.4002, 0.8007, 0.9973], ["Si", 0.6882, 0.9397, 0.999], ["Si", 0.593, 0.2191, 0.0058], ["Si", 0.9057, 0.2744, 0.0011], ["Si", 0.8106, 0.5608, 0.9976], ["Si", 0.0956, 0.7065, 0.9996], ["Ta", 0.3125, 0.4965, 0.5413], ["O", 0.7793, 0.2492, 0.8909], ["O", 0.5519, 0.5291, 0.7527], ["O", 0.8991, 0.7134, 0.7301], ["O", 0.772, 0.4688, 0.8224], ["Ta", 0.1269, 0.2874, 0.5919], ["O", 0.7774, 0.7653, 0.8634], ["O", 0.8865, 0.185, 0.7233], ["La", 0.2666, 0.8968, 0.8288], ["Ta", 0.4869, 0.2362, 0.6102], ["N", 0.7507, 0.248, 0.4704], ["Ta", 0.0274, 0.9598, 0.6266], ["La", 0.8255, 0.1142, 0.5336], ["N", 0.1424, 0.5446, 0.9734], ["O", 0.5858, 0.8616, 0.4657], ["O", 0.6353, 0.0877, 0.975], ["O", 0.2316, 0.6484, 0.5689], ["N", 0.1072, 0.8979, 0.6804], ["Ta", 0.5708, 0.9624, 0.7829], ["O", 0.1802, 0.693, 0.7778], ["La", 0.9798, 0.9767, 0.7484], ["Ta", 0.6607, 0.7391, 0.9091], ["N", 0.8514, 0.4054, 0.9676], ["N", 0.2754, 0.4345, 0.8945], ["Ta", 0.569, 0.7241, 0.5249], ["La", 0.0701, 0.5853, 0.6921], ["O", 0.5281, 0.0698, 0.7331], ["O", 0.1938, 0.1165, 0.8674], ["O", 0.4986, 0.5634, 0.5518], ["O", 0.4843, 0.0282, 0.835], ["Ta", 0.7873, 0.4296, 0.9028], ["O", 0.5915, 0.8445, 0.6576], ["O", 0.4845, 0.788, 0.8859], ["N", 0.4594, 0.6531, 0.9652], ["La", 0.1877, 0.2787, 0.8011], ["O", 0.9143, 0.6335, 0.4666], ["O", 0.8943, 0.5883, 0.637], ["La", 0.8279, 0.2843, 0.6512], ["La", 0.7129, 0.6398, 0.686], ["O", 0.0121, 0.4421, 0.774], ["O", 0.2922, 0.4337, 0.7461], ["La", 0.3545, 0.923, 0.694], ["N", 0.6319, 0.5738, 0.4716], ["N", 0.4668, 0.8515, 0.5671], ["N", 0.1403, 0.0878, 0.5922], ["Ta", 0.352, 0.6269, 0.7566], ["O", 0.9508, 0.1315, 0.9721], ["O", 0.9274, 0.2842, 0.5781], ["O", 0.8497, 0.03, 0.6338], ["O", 0.0416, 0.3457, 0.4635], ["O", 0.0245, 0.8961, 0.8277], ["O", 0.0286, 0.8269, 0.5812], ["N", 0.4154, 0.5888, 0.8235], ["O", 0.2181, 0.7033, 0.8884], ["Ta", 0.5716, 0.4497, 0.8142], ["N", 0.449, 0.8159, 0.7661], ["O", 0.6562, 0.2919, 0.776], ["O", 0.3547, 0.9554, 0.973], ["N", 0.6222, 0.1125, 0.5828], ["N", 0.3367, 0.4547, 0.4734], ["La", 0.4801, 0.2986, 0.7178], ["Ta", 0.6218, 0.9121, 0.5988], ["N", 0.5981, 0.5128, 0.8871], ["O", 0.7566, 0.9194, 0.7835], ["O", 0.8155, 0.4374, 0.7145], ["La", 0.3938, 0.2035, 0.8997], ["O", 0.7771, 0.6226, 0.9469], ["O", 0.2109, 0.0622, 0.7664], ["O", 0.7155, 0.8756, 0.9492], ["La", 0.2372, 0.8825, 0.539], ["La", 0.9605, 0.6195, 0.5553], ["O", 0.0917, 0.354, 0.649], ["O", 0.4445, 0.31, 0.8279], ["O", 0.3818, 0.7555, 0.4878], ["N", 0.7273, 0.7927, 0.558], ["O", 0.16, 0.0465, 0.4661], ["O", 0.452, 0.1465, 0.4651], ["O", 0.5468, 0.3558, 0.974], ["N", 0.3337, 0.3329, 0.5792], ["Ta", 0.8527, 0.3228, 0.7677], ["O", 0.1209, 0.7352, 0.4919], ["N", 0.5867, 0.3564, 0.6474], ["Ta", 0.4087, 0.5966, 0.8859], ["O", 0.9503, 0.1949, 0.8102], ["O", 0.9608, 0.5028, 0.8798], ["La", 0.9288, 0.6702, 0.8066], ["O", 0.1168, 0.429, 0.5437], ["La", 0.956, 0.061, 0.8777], ["O", 0.3963, 0.1438, 0.6561], ["N", 0.8655, 0.9562, 0.4695], ["N", 0.2579, 0.2414, 0.9699], ["N", 0.0448, 0.8456, 0.9692], ["Ta", 0.1288, 0.5468, 0.9097], ["O", 0.3188, 0.6721, 0.6955]]}, "structure_after_r2scan": {"lattice_angstrom": [[8.708, 4.354, 0.0], [-4.354, 8.708, 0.0], [0.0, 0.0, 29.75]], "sites_fractional": [["Si", 0.0057, 0.0005, 0.4377], ["Si", 0.3067, 0.1027, 0.4374], ["Si", 0.1938, 0.4, 0.44], ["Si", 0.4938, 0.5027, 0.4417], ["Si", 0.4346, 0.8042, 0.4387], ["Si", 0.7276, 0.91, 0.4367], ["Si", 0.6036, 0.2028, 0.4392], ["Si", 0.8933, 0.3001, 0.437], ["Si", 0.7774, 0.5968, 0.4372], ["Si", 0.0659, 0.6938, 0.443], ["C", 0.25, 0.2514, 0.4031], ["C", 0.3562, 0.947, 0.4046], ["C", 0.451, 0.6514, 0.4023], ["C", 0.5468, 0.3526, 0.404], ["C", 0.6541, 0.0532, 0.4021], ["C", 0.752, 0.7525, 0.4009], ["C", 0.8423, 0.4499, 0.4017], ["C", 0.9539, 0.1508, 0.4017], ["C", 0.0507, 0.8465, 0.4034], ["C", 0.1433, 0.5532, 0.4054], ["Si", 0.101, 0.2009, 0.3657], ["Si", 0.2019, 0.8962, 0.367], ["Si", 0.2968, 0.6025, 0.3674], ["Si", 0.4001, 0.3015, 0.3665], ["Si", 0.5047, 0.0007, 0.3659], ["Si", 0.601, 0.7007, 0.3651], ["Si", 0.6958, 0.3991, 0.3658], ["Si", 0.8028, 0.1014, 0.3655], ["Si", 0.9015, 0.7996, 0.3652], ["Si", 0.9963, 0.5004, 0.3665], ["C", 0.15, 0.05, 0.3293], ["C", 0.45, 0.15, 0.3293], ["C", 0.35, 0.45, 0.3293], ["C", 0.65, 0.55, 0.3293], ["C", 0.55, 0.85, 0.3293], ["C", 0.85, 0.95, 0.3293], ["C", 0.75, 0.25, 0.3293], ["C", 0.05, 0.35, 0.3293], ["C", 0.95, 0.65, 0.3293], ["C", 0.25, 0.75, 0.3293], ["Si", 0.0, 0.0, 0.2927], ["Si", 0.3, 0.1, 0.2927], ["Si", 0.2, 0.4, 0.2927], ["Si", 0.5, 0.5, 0.2927], ["Si", 0.4, 0.8, 0.2927], ["Si", 0.7, 0.9, 0.2927], ["Si", 0.6, 0.2, 0.2927], ["Si", 0.9, 0.3, 0.2927], ["Si", 0.8, 0.6, 0.2927], ["Si", 0.1, 0.7, 0.2927], ["C", 0.25, 0.25, 0.2561], ["C", 0.35, 0.95, 0.2561], ["C", 0.45, 0.65, 0.2561], ["C", 0.55, 0.35, 0.2561], ["C", 0.65, 0.05, 0.2561], ["C", 0.75, 0.75, 0.2561], ["C", 0.85, 0.45, 0.2561], ["C", 0.95, 0.15, 0.2561], ["C", 0.05, 0.85, 0.2561], ["C", 0.15, 0.55, 0.2561], ["Si", 0.1, 0.2, 0.2195], ["Si", 0.2, 0.9, 0.2195], ["Si", 0.3, 0.6, 0.2195], ["Si", 0.4, 0.3, 0.2195], ["Si", 0.5, 1.0, 0.2195], ["Si", 0.6, 0.7, 0.2195], ["Si", 0.7, 0.4, 0.2195], ["Si", 0.8, 0.1, 0.2195], ["Si", 0.9, 0.8, 0.2195], ["Si", 1.0, 0.5, 0.2195], ["C", 0.15, 0.05, 0.1829], ["C", 0.45, 0.15, 0.1829], ["C", 0.35, 0.45, 0.1829], ["C", 0.65, 0.55, 0.1829], ["C", 0.55, 0.85, 0.1829], ["C", 0.85, 0.95, 0.1829], ["C", 0.75, 0.25, 0.1829], ["C", 0.05, 0.35, 0.1829], ["C", 0.95, 0.65, 0.1829], ["C", 0.25, 0.75, 0.1829], ["Si", 0.0, 0.0, 0.1464], ["Si", 0.3, 0.1, 0.1464], ["Si", 0.2, 0.4, 0.1464], ["Si", 0.5, 0.5, 0.1464], ["Si", 0.4, 0.8, 0.1464], ["Si", 0.7, 0.9, 0.1464], ["Si", 0.6, 0.2, 0.1464], ["Si", 0.9, 0.3, 0.1464], ["Si", 0.8, 0.6, 0.1464], ["Si", 0.1, 0.7, 0.1464], ["C", 0.25, 0.25, 0.1098], ["C", 0.35, 0.95, 0.1098], ["C", 0.45, 0.65, 0.1098], ["C", 0.55, 0.35, 0.1098], ["C", 0.65, 0.05, 0.1098], ["C", 0.75, 0.75, 0.1098], ["C", 0.85, 0.45, 0.1098], ["C", 0.95, 0.15, 0.1098], ["C", 0.05, 0.85, 0.1098], ["C", 0.15, 0.55, 0.1098], ["Si", 0.1014, 0.1957, 0.0736], ["Si", 0.2011, 0.8978, 0.0729], ["Si", 0.2999, 0.6009, 0.0724], ["Si", 0.3981, 0.3029, 0.0739], ["Si", 0.499, 0.0014, 0.0735], ["Si", 0.6028, 0.7023, 0.0714], ["Si", 0.7013, 0.4012, 0.074], ["Si", 0.7998, 0.0989, 0.0744], ["Si", 0.896, 0.7977, 0.0717], ["Si", 0.001, 0.4959, 0.0726], ["C", 0.1491, 0.0458, 0.0371], ["C", 0.4468, 0.1533, 0.0388], ["C", 0.3509, 0.4516, 0.036], ["C", 0.6535, 0.5485, 0.0344], ["C", 0.5509, 0.8552, 0.034], ["C", 0.8455, 0.9522, 0.0356], ["C", 0.7514, 0.2498, 0.0387], ["C", 0.0518, 0.3419, 0.0365], ["C", 0.9468, 0.6438, 0.0348], ["C", 0.2522, 0.7499, 0.0353], ["Si", 0.0032, 0.9856, 0.9999], ["Si", 0.2977, 0.0996, 0.0019], ["Si", 0.2045, 0.3875, 0.9999], ["Si", 0.4977, 0.5085, 0.9991], ["Si", 0.4008, 0.8006, 0.9972], ["Si", 0.6887, 0.9397, 0.9994], ["Si", 0.5934, 0.2187, 0.0059], ["Si", 0.9061, 0.2749, 0.0016], ["Si", 0.8116, 0.5628, 0.998], ["Si", 0.0965, 0.7067, 0.9998], ["Ta", 0.32, 0.4989, 0.5399], ["O", 0.792, 0.2545, 0.89], ["O", 0.5588, 0.5314, 0.7512], ["O", 0.918, 0.7146, 0.7286], ["O", 0.7842, 0.4758, 0.8174], ["Ta", 0.1316, 0.2896, 0.5885], ["O", 0.7973, 0.7801, 0.8645], ["O", 0.8897, 0.1891, 0.7215], ["La", 0.2784, 0.8987, 0.828], ["Ta", 0.4947, 0.2419, 0.6079], ["N", 0.7512, 0.2492, 0.4689], ["Ta", 0.026, 0.9662, 0.6232], ["La", 0.8317, 0.1259, 0.5327], ["N", 0.1436, 0.5451, 0.9734], ["O", 0.5867, 0.8615, 0.4656], ["O", 0.6339, 0.0872, 0.975], ["O", 0.2407, 0.6473, 0.5692], ["N", 0.1157, 0.9323, 0.6776], ["Ta", 0.5814, 0.9656, 0.7815], ["O", 0.1938, 0.6933, 0.781], ["La", 0.9914, 0.9868, 0.7465], ["Ta", 0.6746, 0.7448, 0.9078], ["N", 0.854, 0.4074, 0.9684], ["N", 0.2841, 0.4381, 0.8951], ["Ta", 0.5737, 0.7267, 0.525], ["La", 0.0818, 0.5622, 0.6959], ["O", 0.5339, 0.0726, 0.7321], ["O", 0.2048, 0.1186, 0.8671], ["O", 0.5064, 0.5624, 0.5512], ["O", 0.4965, 0.0284, 0.8341], ["Ta", 0.7987, 0.4333, 0.9044], ["O", 0.5973, 0.8456, 0.6561], ["O", 0.498, 0.7874, 0.8844], ["N", 0.4594, 0.6533, 0.9655], ["La", 0.2015, 0.2816, 0.8003], ["O", 0.9169, 0.6335, 0.4661], ["O", 0.8977, 0.5751, 0.636], ["La", 0.8344, 0.2946, 0.6491], ["La", 0.726, 0.6461, 0.6851], ["O", 0.0257, 0.4435, 0.7716], ["O", 0.3, 0.4355, 0.7432], ["La", 0.3603, 0.9281, 0.6927], ["N", 0.6343, 0.5732, 0.4707], ["N", 0.4742, 0.8561, 0.566], ["N", 0.1238, 0.092, 0.583], ["Ta", 0.3655, 0.6326, 0.7565], ["O", 0.9509, 0.1325, 0.9725], ["O", 0.9284, 0.3051, 0.5757], ["O", 0.8418, 0.0215, 0.6283], ["O", 0.0427, 0.3451, 0.4624], ["O", 0.0353, 0.9008, 0.826], ["O", 0.0393, 0.8176, 0.5844], ["N", 0.4245, 0.5833, 0.8231], ["O", 0.2328, 0.7078, 0.8888], ["Ta", 0.5837, 0.4502, 0.8133], ["N", 0.4596, 0.8177, 0.7655], ["O", 0.6643, 0.2923, 0.7752], ["O", 0.355, 0.9563, 0.9733], ["N", 0.6259, 0.1174, 0.5797], ["N", 0.3391, 0.4545, 0.4721], ["La", 0.4887, 0.3025, 0.7155], ["Ta", 0.632, 0.9168, 0.598], ["N", 0.6149, 0.5203, 0.886], ["O", 0.7658, 0.9171, 0.7806], ["O", 0.8261, 0.442, 0.714], ["La", 0.4014, 0.2018, 0.9011], ["O", 0.7825, 0.6254, 0.947], ["O", 0.2241, 0.0682, 0.766], ["O", 0.7204, 0.8776, 0.9497], ["La", 0.2401, 0.8792, 0.5383], ["La", 0.9637, 0.6131, 0.5569], ["O", 0.0996, 0.3468, 0.6472], ["O", 0.4605, 0.3109, 0.8308], ["O", 0.3849, 0.752, 0.488], ["N", 0.7335, 0.792, 0.5581], ["O", 0.1613, 0.0463, 0.4654], ["O", 0.4521, 0.1474, 0.4644], ["O", 0.5474, 0.355, 0.9739], ["N", 0.3372, 0.333, 0.5772], ["Ta", 0.8614, 0.3267, 0.7669], ["O", 0.1246, 0.7338, 0.4915], ["N", 0.5939, 0.3619, 0.6455], ["Ta", 0.421, 0.5971, 0.8854], ["O", 0.9607, 0.198, 0.8083], ["O", 0.97, 0.5049, 0.8797], ["La", 0.9415, 0.6774, 0.8054], ["O", 0.1252, 0.4307, 0.5405], ["La", 0.9654, 0.0607, 0.876], ["O", 0.4049, 0.147, 0.653], ["N", 0.8652, 0.9579, 0.4692], ["N", 0.2582, 0.2425, 0.9702], ["N", 0.0462, 0.846, 0.9693], ["Ta", 0.1395, 0.5529, 0.9097], ["O", 0.3156, 0.6786, 0.6966]]}, "definitions": "The barrier for holes is the channel's valence edge less the insulator's, and that for electrons is the insulator's conduction edge less the channel's. By our own rule, the glass's valence edge passes over one filled level for every 20 anions, which in oxides usually puts it 0.2 to 0.7 eV under the highest, and with nitrogen can put it further. Its conduction edge passes over up to as many empty levels that are spread over fewer than ten atoms.", "run_times": ["r²SCAN and HSE06 on the channel's crystal in our DFT code (8 atoms): 9 s on 16 vCPUs (AMD EPYC).", "melt, quench and vibrations of the glass with PET-MAD, 6 runs (93 atoms): 2,244 to 2,349 s each on 4 vCPUs (AMD EPYC).", "r²SCAN relaxation of the glass in our DFT code, 6 runs (93 atoms): 164 to 508 s each on 16 vCPUs (AMD EPYC, Intel Xeon).", "levels of the glass in our DFT code, once with HSE06 and twice with dielectric-dependent PBE0, 6 runs (93 atoms): 208 to 1,402 s each on 16 vCPUs (AMD EPYC, Intel Xeon).", "melt and quench of the insulator on the channel with PET-MAD, 10 runs (224 atoms): 873 to 1,614 s each on 16 vCPUs (AMD EPYC).", "r²SCAN relaxation of the stack in our DFT code, 10 runs (224 atoms): 116 to 473 s each on 16 vCPUs (AMD EPYC, Intel Xeon)."]}